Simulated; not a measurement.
{"formula": "Ba5Gd8Zn4O21", "space_group": "I4/m", "property": "orbital make-up of the electronic states", "method": {"name": "r²SCAN, with Löwdin's projections of the states", "program": "our DFT code", "known_error": "In our tests on 61 crystals, our DFT code and VASP agreed within 0.05 eV on a centre and 1 point on a share nine times in ten, but another choice of orbitals often changes a share by 10 to 60% of itself, and typically moves a centre by 0.1 eV, or by 0.3 for an early metal's d and 0.7 for a metal's p."}, "notes": ["Our DFT code projects the states on free atoms' orbitals, made orthogonal by Löwdin's method, and our own script averages over energy, so counts and shares are approximate.", "A shell's centre is the mean energy of the middle 80% of its filled states, over all its element's atoms, and its marks are the means around their 10% and 90% points. Its count includes its share of the bonds, so a formally empty shell has one too.", "What a shell has below the lowest energy that is counted, as in the 2s bands of N, O and F, is left out, so its count can be short.", "In our tests against measurement (in arXiv:1505.05245 and arXiv:2007.11150), r²SCAN put the d states of Zn and Cd 1.6 to 3.2 eV too high.", "r²SCAN puts Gd's filled 4f states about 3 eV too high, and its empty ones too low.", "Energies are from the valence-band top, and states are counted down to −12 eV, or −17 for Ba 5p and Zn 3d. A shell may have gaps between its marks, so its centre is a mean and needn't be a level. Weight in a distant band can pull a mark far out, and the centre too.", "The shares of the highest filled and the lowest empty state are means over any states that are degenerate with them. Those within 0.3 eV can differ, since a flatter band nearby can outweigh that state.", "The rest of the states lies in shells that aren't named, such as most elements' outer s, or in no orbital, as between the atoms. Most metals' empty p shells aren't projected on, so their neighbours' counts and shares take in part of that weight.", "The empty d shell of Ba is projected on for the shares, and not for the counts.", "The d shells of Ba and Gd are wide enough to take in part of the neighbours' states, so their weight in the filled states can be too high.", "These states are calculated without spin–orbit coupling, which would split Ba 5p and Gd 4f.", "The remaining notes are on the crystal's structure and ground state.", "The gap in r²SCAN is typically 20 to 30% too narrow, by our tests.", "r²SCAN can choose the wrong magnetic order, or give one to a crystal that really has none."], "caution": "The crystal's structure or ground state is in some doubt; see the notes after the results.", "structure": {"cell": {"a": 13.901, "c": 5.763}, "sites": [["Ba", "2a", 0, 0, 0], ["Ba", "8h", 0.1383, 0.4663, 0], ["Gd", "8h", 0.167, 0.7525, 0], ["Gd", "8h", 0.3566, 0.5886, 0], ["Zn", "8h", 0.041, 0.2525, 0], ["O", "2b", 0, 0, 0.5], ["O", "8h", 0.0342, 0.6268, 0], ["O", "16i", 0.0465, 0.8214, 0.2474], ["O", "16i", 0.1467, 0.2599, 0.2446]], "relaxed_in": "r²SCAN", "starting_structure": "a measured one from the Crystallography Open Database"}, "values": {"filled_shells": {"Ba 5p": {"electrons_per_atom": 5.9, "centre_eV": -11.27, "lower_mark_eV": -11.5, "upper_mark_eV": -10.6}, "Gd 5d": {"electrons_per_atom": 1.3, "centre_eV": -2.68, "lower_mark_eV": -4.7, "upper_mark_eV": -1.3}, "Gd 4f": {"electrons_per_atom": 7.1, "centre_eV": -2.51, "lower_mark_eV": -2.9, "upper_mark_eV": -1.8}, "Zn 3d": {"electrons_per_atom": 9.9, "centre_eV": -4.98, "lower_mark_eV": -5.3, "upper_mark_eV": -2.7}, "O 2p": {"electrons_per_atom": 5.1, "centre_eV": -1.93, "lower_mark_eV": -4.0, "upper_mark_eV": -0.6}}, "shares_within_0.3_eV_of_the_valence_band_top_percent": {"O 2p": 80, "Zn 3d": 9, "Gd 4f": 6, "Gd 5d": 2, "the rest": 3}, "shares_within_0.3_eV_of_the_conduction_band_bottom_percent": {"Gd 5d": 38, "Ba 5d": 32, "Gd 4f": 13, "O 2p": 10, "Zn 3d": 1, "the rest": 7}, "shares_of_the_highest_filled_state_percent": {"O 2p": 83, "Zn 3d": 7, "Gd 4f": 7, "Gd 5d": 1, "the rest": 2}, "shares_of_the_lowest_empty_state_percent": {"Gd 5d": 42, "Ba 5d": 31, "O 2p": 9, "Gd 4f": 8, "Zn 3d": 1, "the rest": 8}}, "ground_state": {"method": "r²SCAN", "program": "our DFT code", "energy_above_hull_meV_per_atom": 0, "magnetic_order": "antiferromagnetic", "kind_of_order_is_decided_in_this_method": false}, "notes_on_the_results": {"notes": ["The highest energy at which Ba 5p holds most of the states is −11.01 eV, and the next band begins 5.60 eV above that.", "The remaining notes are on the crystal's structure and ground state.", "The magnetic order is undecided, since the lowest states are too close to rank with confidence."]}, "run_times": {"this_property": ["Our DFT code, r²SCAN single point with density of states, 2 runs (38 atoms, 5×5×5 k-mesh, 11×11×11 k-mesh for the density of states, spin-polarised): 22 to 41 min each on 16 vCPUs (AMD EPYC).", "Of these, the runs added for the analysis of the shells (methods run: r²SCAN) used 11 vCPU-hours.", "Of these, the runs added for the analysis of the band edges (methods run: r²SCAN) used 6.0 vCPU-hours.", "A calculation may also rest on runs that weren't added for it."]}}